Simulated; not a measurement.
{"formula": "HfCoNiSi2", "space_group": "I-4m2", "property": "magnetic ground state among collinear orders", "method": {"name": "r²SCAN", "program": "dft", "known_error": "On metals of V to Ni other than oxides and halides in our tests, it told rightly whether a magnet has a net moment or is an antiferromagnet in 82 of 96, made strong magnets' net moments 14% too large on average, and gave moments to 13 of 22 that have no magnetic order. Its competing phases and elements may have used any of our builds. Put on one zero, their energies agreed within 0.13 meV per atom in nine of ten, but about one magnetic run in fifty ended in another state."}, "notes": ["The moments are spins alone, and a site's is that within a sphere whose radius is about 0.4 of its atom's shortest bond.", "The values with spin–orbit coupling rest on a further run, with no atom moved and the spins started along c. All the others leave it out.", "r²SCAN puts the magnetic metals Cr, Fe and Co too low in energy beside many of their compounds, so one that has been made can seem unstable, most of all where that element is among its competing phases.", "Plain r²SCAN's moments in the antiferromagnetic metals that we tested were about right where the measured ones are large, but 1 to 2 μB too high where those are about 2 μB or less. Plain r²SCAN also gives moments, small or large, to many metals that have no magnetic order."], "caution": "Some of these results are doubtful; see the notes after them.", "values": {"magnetic_order": "antiferromagnetic", "kind_of_order_is_decided_in_this_method": true, "net_moment_μB_per_formula_unit": 0.0, "site_moments_μB": {"Hf": [0.07, -0.07, 0.0], "Co": [0.93, -0.93], "Ni": [0.29, -0.29]}, "with_spin_orbit": {"sizes_of_spin_moments_μB": {"Co": 0.92, "Ni": 0.28}}, "without_it_on_the_same_k_points": {"sizes_of_spin_moments_μB": {"Co": 0.92, "Ni": 0.28}}, "list_of_orders": [{"order": "the ground state's order (spins opposed in none of the Co–Co pairs at 3.73 Å and half at 5.46 Å)", "energy_meV_per_magnetic_atom": -12.7}, {"order": "spins opposed in none of the Co–Co pairs at 3.73 Å and all at 5.46 Å", "energy_meV_per_magnetic_atom": -6.8}, {"order": "parallel spins", "energy_meV_per_magnetic_atom": 0}, {"order": "spins opposed in all of the Co–Co pairs at 3.73 Å and half at 5.46 Å", "energy_meV_per_magnetic_atom": 4.5}]}, "structure": {"cell": {"a": 3.734, "c": 9.559}, "sites": [["Hf", "2a", 0, 0, 0], ["Co", "2c", 0, 0.5, 0.25], ["Ni", "2d", 0, 0.5, 0.75], ["Si", "4e", 0, 0, 0.379]], "relaxed_in": "r²SCAN", "starting_structure": "a calculated one from the Alexandria database"}, "ground_state": {"method": "r²SCAN", "program": "dft", "energy_above_hull_meV_per_atom": 18}, "notes_on_the_results": {"notes": ["By their coarse meshes of k-points, the list's energies can be several meV off.", "Spins are parallel out to 5.28 Å, and opposed in half of the Co–Co pairs at 5.46 Å and in none at 7.47 Å. The spins form (001) layers 4.8 Å apart, two up and two down.", "This is the lowest state found from seven collinear starts. The list's distances and energies, per Co, are from rougher runs with fewer k-points, on the structure relaxed from parallel spins. With the two compared states relaxed and with the full k-points, this state lies 9.5 meV per Co below parallel spins. The list leaves out further states, from +33 up."]}}